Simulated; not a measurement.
{"formula": "ZrW4O12", "space_group": "I4/mmm", "property": "effective masses", "method": {"name": "r²SCAN+U without spin–orbit coupling or phonons, as the bare bands' conductivity masses, averaged over each edge's carriers at 300 K", "program": "The DFT code and BoltzTraP2 26.3.1"}, "notes": ["A carrier's mass is the harmonic mean over directions.", "The distance to the next band is the least at one k-point, among the states within 0.1 eV of the edge.", "The moments are held in their order, which a real crystal may have lost at 300 K. Another order, even of nearly the same energy, can halve or double a heavy mass.", "These masses can depend strongly on the U, and with the same U two codes differed by a quarter in one of our tests. Real carriers in such a crystal may hop as small polarons, which are left out.", "The remaining notes are on the crystal's structure and ground state.", "The gap in r²SCAN+U may be too narrow, but a U on Mo or W can also open a gap in a crystal that is really a metal.", "The magnetic orders were compared without spin–orbit coupling, which is strong on W, and can change which is lowest.", "r²SCAN+U can choose the wrong magnetic order, or give one to a crystal that really has none.", "A U can give moments to a compound with one d electron that really has none, as it does the metal SrVO₃, and VO₂, whose ions really pair."], "caution": "Some of these results are doubtful; see the notes after them.", "structure": {"cell": {"a": 7.705, "c": 7.277}, "sites": [["Zr", "2a", 0, 0, 0], ["W", "8f", 0.25, 0.25, 0.25], ["O", "8h", 0.3014, 0.3014, 0], ["O", "16n", 0, 0.2339, 0.1809]], "relaxed_in": "r²SCAN+U (U = 3 eV on W)", "starting_structure": "a calculated one from the Alexandria database"}, "values": {"electron_mass_mₑ": 0.49, "electron_masses_by_direction_mₑ": {"in the ab plane": 0.73, "along c": 0.3}, "electron_density_of_states_mass_mₑ": 0.72, "effective_density_of_conduction_states_at_300_K_per_cm3": 1.5e+19, "distance_to_the_next_conduction_band_of_its_spin_eV": 0.0, "hole_mass_mₑ": 3.4, "hole_masses_by_direction_mₑ": {"in the ab plane": 2.5, "along c": 14}, "hole_density_of_states_mass_mₑ": 11, "effective_density_of_valence_states_at_300_K_per_cm3": 8.9e+20, "distance_to_the_next_valence_band_of_its_spin_eV": 0.0}, "ground_state": {"method": "r²SCAN+U", "program": "dft", "energy_above_hull_meV_per_atom": 111, "magnetic_order": "antiferromagnetic"}, "notes_on_the_results": {"notes": ["Spin–orbit coupling, which is left out, takes much of r²SCAN+U's gap, so the real masses may be far from these, and even several times lighter.", "Two bands of one spin meet at the valence top, to within 5 meV.", "HSE06 leaves no gap, so the real crystal may be a semimetal without these band edges.", "The magnetic cell is twice as large as the crystal's primitive cell. That folds the bands, so the next band can be the same one, brought from another wavevector.", "The remaining notes are on the crystal's structure and ground state.", "The ground state's band edges weren't searched for again with spin–orbit coupling, so its gap with that may be too wide."], "on_the_method": {"known_error": "We have no test on magnets or on bands as narrow as its holes', whose masses depend strongly on the functional and the U, and whose real carriers often hop as small polarons."}}, "run_times": {"this_property": ["r²SCAN+U single point with band energies, 7 runs (34 atoms, 256 k-points, spin-polarised): from 23 s (bands at 1 k-point) to 5.4 min (bands at 320 k-points) on 16 vCPUs, summing to 13 min.", "BoltzTraP2, band interpolation and Boltzmann transport (34 atoms, 16 bands, 608 irreducible k-points): 10 s on 4 vCPUs (Intel Xeon).", "Together these used 3.3 vCPU-hours."]}}